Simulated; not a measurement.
{"material": "amorphous Si₁O₀.₄₄N₁.₀₄ on GaP", "family": "amorphous insulators on silicon, germanium and other cubic channels", "design": {"channel": "GaP", "host": "Si", "guest": null, "share": 0.4, "nitrogen": 0.7}, "what": "one periodic stack of amorphous Si₁O₀.₄₄N₁.₀₄ and GaP(001), with two interfaces", "formula": "Ga48N70O29P40Si61", "method": "A stack is periodic, with two abrupt interfaces on GaP(001), and has no native oxide, interlayer, hydrogen or fixed charge. Both of the channel's faces end in Ga. The insulator has just enough extra anions to take the electrons of the faces' cut bonds. The insulator was melted and quenched between the faces by the learned potential PET-MAD, with every mass set to 25 u, under restraints that keep the channel whole, its back bonds free of anions, the anions apart and the film unpolarised. Then r²SCAN relaxed it for up to about eight steps at one k-point, with the channel's inner planes held, and lined up the two sides by the potentials at their atoms. The insulator's edges are medians over 5 cells of the glass alone, which PET-MAD quenched and r²SCAN relaxed. They are from PBE0 with 1/ε∞ of exact exchange, in one snapshot of PET-MAD's zero-point and 300 K vibrations. The channel's edges are HSE06's at r²SCAN's lattice, with the valence edge raised as spin–orbit coupling raises r²SCAN's. The code is our DFT code, but for the channel's lattice and spin–orbit shift and the glass's ε∞, which are VASP's.", "check_against_measurements": {"summary": "This method failed its check, against internal photoemission from one group on 12 channels and photoemission from seven groups on silicon. Between channels, a change in the insulator's conduction edge over the channel's valence edge was 0.68 eV off (root mean square), where 0.5 was allowed and predicting no change gives 0.70. A change of insulator was 0.69 eV off for electrons, against 0.64, and 0.87 for holes, against 0.92. Without silica, both were about twice as far off as predicting no change. Against internal photoemission, the conduction edges of insulators other than silica lay 0.5 eV too low on silicon, on average, and 0.5 eV too high on germanium. Barriers for holes were 0.7 eV too high on average, and Al₂O₃'s and HfO₂'s on silicon 0.9 to 2.3 eV too high. Nine of the alloy channels weren't compared, SiGe among them. The channel's gap, which the barrier for electrons subtracts, is unchecked, as are the density, the permittivity and the bonds.", "properties": {}}, "caveats": ["The potential feels no long-range field, and it sets where the ions near the interface end up, and so the interface's dipole. Melting eight pairs again in r²SCAN moved their mean barriers by up to 0.7 eV, and the standard errors leave that out.", "A stack has a gap if r²SCAN gives it over 0.3 eV at its one k-point. The others are averaged in, and the mean is unsound if they are the majority.", "By our own rule, a cell is partly crystallised if its cations' strongest Bragg peak is over half a perfect crystal's. Glassy ones have 0.15 to 0.4 of it, and some lie between.", "The hybrid's gaps of these glasses can miss those of real films by about 2 eV either way. Silica's is 9.9 eV against a measured 8.9 (Afanas'ev and Stesmans, 2000)."], "this_stack": {"electron_barrier_ev": 2.689, "hole_barrier_ev": 0.863, "r2scan_gap_at_one_k_point_ev": 0.038}, "mean_of_all_stacks": {"electron_barrier_ev": 2.337, "hole_barrier_ev": 1.214, "percent_with_a_gap": 70.0}, "partly_crystallised": false, "strongest_bragg_peak_of_the_cations": 0.127, "mean_atom_of_the_channel_faces": {"bonds_to_insulator_anions": 1.812, "bonds_to_insulator_cations": 0.125, "bonds_along_the_face": 0.125, "share_with_under_four_bonds": 0.188}, "largest_force_left_ev_angstrom": 0.111, "quench_ps": 13.8, "structure_from_learned_potential": {"lattice_angstrom": [[10.9, 0.0, 0.0], [0.0, 10.9, 0.0], [0.0, 0.0, 31.497]], "sites_fractional": [["Ga", 0.0563, 0.0847, 0.4413], ["Ga", 0.235, 0.2218, 0.4288], ["Ga", 0.0054, 0.4794, 0.4358], ["Ga", 0.2438, 0.7622, 0.4371], ["Ga", 0.5406, 0.0214, 0.4395], ["Ga", 0.7554, 0.2382, 0.4213], ["Ga", 0.5331, 0.4931, 0.4247], ["Ga", 0.7279, 0.7426, 0.4349], ["P", 0.1276, 0.3698, 0.3872], ["P", 0.3872, 0.1173, 0.3919], ["P", 0.1261, 0.8906, 0.3944], ["P", 0.3747, 0.6245, 0.3955], ["P", 0.6378, 0.3696, 0.3798], ["P", 0.8944, 0.117, 0.3886], ["P", 0.6308, 0.882, 0.3893], ["P", 0.8878, 0.6299, 0.3956], ["Ga", 0.0014, 0.2518, 0.3444], ["Ga", 0.2547, 0.0, 0.3478], ["Ga", 0.0067, 0.7545, 0.3496], ["Ga", 0.251, 0.5033, 0.3475], ["Ga", 0.4968, 0.2443, 0.3451], ["Ga", 0.756, 0.9997, 0.346], ["Ga", 0.4994, 0.7535, 0.3485], ["Ga", 0.764, 0.5121, 0.3461], ["P", 0.125, 0.125, 0.3028], ["P", 0.375, 0.375, 0.3028], ["P", 0.125, 0.625, 0.3028], ["P", 0.375, 0.875, 0.3028], ["P", 0.625, 0.125, 0.3028], ["P", 0.875, 0.375, 0.3028], ["P", 0.625, 0.625, 0.3028], ["P", 0.875, 0.875, 0.3028], ["Ga", 0.0, 0.0, 0.2595], ["Ga", 0.25, 0.25, 0.2595], ["Ga", 0.0, 0.5, 0.2595], ["Ga", 0.25, 0.75, 0.2595], ["Ga", 0.5, 0.0, 0.2595], ["Ga", 0.75, 0.25, 0.2595], ["Ga", 0.5, 0.5, 0.2595], ["Ga", 0.75, 0.75, 0.2595], ["P", 0.125, 0.375, 0.2163], ["P", 0.375, 0.125, 0.2163], ["P", 0.125, 0.875, 0.2163], ["P", 0.375, 0.625, 0.2163], ["P", 0.625, 0.375, 0.2163], ["P", 0.875, 0.125, 0.2163], ["P", 0.625, 0.875, 0.2163], ["P", 0.875, 0.625, 0.2163], ["Ga", 0.0, 0.25, 0.173], ["Ga", 0.25, 0.0, 0.173], ["Ga", 0.0, 0.75, 0.173], ["Ga", 0.25, 0.5, 0.173], ["Ga", 0.5, 0.25, 0.173], ["Ga", 0.75, 0.0, 0.173], ["Ga", 0.5, 0.75, 0.173], ["Ga", 0.75, 0.5, 0.173], ["P", 0.125, 0.125, 0.1298], ["P", 0.375, 0.375, 0.1298], ["P", 0.125, 0.625, 0.1298], ["P", 0.375, 0.875, 0.1298], ["P", 0.625, 0.125, 0.1298], ["P", 0.875, 0.375, 0.1298], ["P", 0.625, 0.625, 0.1298], ["P", 0.875, 0.875, 0.1298], ["Ga", 0.0055, 0.9969, 0.089], ["Ga", 0.2552, 0.2424, 0.0864], ["Ga", 0.9964, 0.5033, 0.0888], ["Ga", 0.2622, 0.7389, 0.0889], ["Ga", 0.5003, 0.0063, 0.0833], ["Ga", 0.7393, 0.2588, 0.0854], ["Ga", 0.5117, 0.4945, 0.0835], ["Ga", 0.7401, 0.7566, 0.0861], ["P", 0.1362, 0.3845, 0.0483], ["P", 0.3587, 0.1094, 0.0391], ["P", 0.1287, 0.8604, 0.0518], ["P", 0.3953, 0.6354, 0.0424], ["P", 0.6107, 0.3587, 0.0354], ["P", 0.8834, 0.1318, 0.0488], ["P", 0.6331, 0.893, 0.0374], ["P", 0.8539, 0.6141, 0.0477], ["Ga", 0.986, 0.2831, 0.0137], ["Ga", 0.2496, 0.9356, 0.9971], ["Ga", 0.989, 0.7431, 0.0162], ["Ga", 0.2752, 0.4893, 0.0056], ["Ga", 0.4159, 0.2232, 0.9788], ["Ga", 0.7873, 0.0145, 0.9989], ["Ga", 0.4928, 0.7842, 0.993], ["Ga", 0.7647, 0.4684, 0.9991], ["N", 0.8238, 0.7714, 0.5692], ["N", 0.897, 0.3815, 0.6389], ["N", 0.2809, 0.5427, 0.6166], ["N", 0.1744, 0.7706, 0.4904], ["Si", 0.9156, 0.9903, 0.665], ["Si", 0.1523, 0.8582, 0.7906], ["Si", 0.8853, 0.1306, 0.9], ["N", 0.1717, 0.4994, 0.8309], ["Si", 0.1301, 0.0077, 0.9148], ["Si", 0.4058, 0.3418, 0.5071], ["O", 0.8949, 0.3503, 0.4586], ["Si", 0.1423, 0.1421, 0.695], ["N", 0.8186, 0.7532, 0.9346], ["O", 0.5761, 0.6893, 0.9559], ["O", 0.1034, 0.4302, 0.7523], ["Si", 0.0579, 0.1012, 0.5472], ["N", 0.6392, 0.9605, 0.8313], ["N", 0.6254, 0.1417, 0.7625], ["Si", 0.2877, 0.0516, 0.8398], ["N", 0.7131, 0.9076, 0.6372], ["N", 0.4606, 0.147, 0.925], ["N", 0.0613, 0.9393, 0.5474], ["Si", 0.9087, 0.9393, 0.7499], ["Si", 0.9139, 0.6256, 0.9329], ["Si", 0.9202, 0.5502, 0.6412], ["Si", 0.7528, 0.2242, 0.845], ["O", 0.3175, 0.8765, 0.5582], ["Si", 0.7936, 0.148, 0.5664], ["O", 0.0886, 0.7916, 0.8322], ["N", 0.851, 0.8989, 0.703], ["Si", 0.0918, 0.6461, 0.5103], ["N", 0.8371, 0.6599, 0.663], ["N", 0.829, 0.0314, 0.9386], ["O", 0.3268, 0.3778, 0.7825], ["N", 0.0309, 0.6427, 0.9687], ["Si", 0.4207, 0.0452, 0.654], ["O", 0.8193, 0.8878, 0.7858], ["O", 0.5122, 0.4854, 0.5837], ["O", 0.9453, 0.1727, 0.5785], ["N", 0.4216, 0.5706, 0.8277], ["Si", 0.683, 0.067, 0.6429], ["N", 0.6391, 0.1608, 0.4574], ["Si", 0.593, 0.6717, 0.7499], ["N", 0.0444, 0.2758, 0.8173], ["Si", 0.5022, 0.194, 0.5834], ["O", 0.818, 0.0003, 0.5585], ["N", 0.0058, 0.1406, 0.4972], ["N", 0.5577, 0.1106, 0.6757], ["O", 0.9396, 0.648, 0.5087], ["N", 0.8201, 0.2772, 0.8924], ["O", 0.8591, 0.8401, 0.86], ["N", 0.2373, 0.5707, 0.9153], ["Si", 0.5643, 0.0917, 0.8108], ["N", 0.452, 0.6031, 0.7437], ["O", 0.7204, 0.468, 0.8547], ["Si", 0.6865, 0.8281, 0.5913], ["O", 0.4226, 0.0462, 0.817], ["O", 0.1849, 0.1427, 0.5713], ["Si", 0.2336, 0.3606, 0.7417], ["Si", 0.4128, 0.9933, 0.9176], ["N", 0.7621, 0.2703, 0.7112], ["N", 0.271, 0.1298, 0.6597], ["N", 0.1293, 0.3746, 0.9013], ["N", 0.1422, 0.3368, 0.6204], ["N", 0.2829, 0.433, 0.6968], ["O", 0.4755, 0.9038, 0.4772], ["Si", 0.1925, 0.4603, 0.6523], ["Si", 0.6839, 0.6787, 0.9218], ["N", 0.2732, 0.7754, 0.7806], ["N", 0.2728, 0.9918, 0.8905], ["Si", 0.4381, 0.9145, 0.5869], ["O", 0.9241, 0.5014, 0.8034], ["N", 0.1334, 0.6933, 0.5623], ["N", 0.0339, 0.8784, 0.9125], ["N", 0.3359, 0.3706, 0.9668], ["Si", 0.1697, 0.6564, 0.615], ["Si", 0.1195, 0.5274, 0.8811], ["N", 0.0779, 0.5677, 0.6511], ["N", 0.772, 0.533, 0.9347], ["N", 0.7141, 0.5548, 0.5413], ["Si", 0.5036, 0.2663, 0.8897], ["O", 0.883, 0.3611, 0.9803], ["Si", 0.9223, 0.895, 0.5716], ["Si", 0.9957, 0.7825, 0.8698], ["Si", 0.8785, 0.2606, 0.6731], ["Si", 0.7933, 0.9466, 0.8318], ["O", 0.7018, 0.822, 0.4862], ["N", 0.6777, 0.5711, 0.7859], ["N", 0.9704, 0.9089, 0.6231], ["Si", 0.5769, 0.612, 0.8282], ["N", 0.1746, 0.0108, 0.8046], ["O", 0.0209, 0.2332, 0.6903], ["N", 0.5927, 0.2079, 0.8486], ["Si", 0.0007, 0.3835, 0.5925], ["N", 0.5439, 0.4097, 0.4849], ["N", 0.6283, 0.7006, 0.8707], ["N", 0.9917, 0.6247, 0.8851], ["Si", 0.4374, 0.4911, 0.7034], ["Si", 0.1122, 0.25, 0.8678], ["Si", 0.8542, 0.6226, 0.5512], ["N", 0.5204, 0.3647, 0.7096], ["N", 0.0706, 0.0051, 0.6845], ["Si", 0.6291, 0.2571, 0.4993], ["Si", 0.1866, 0.644, 0.96], ["N", 0.8316, 0.1165, 0.6543], ["O", 0.5995, 0.3584, 0.9168], ["N", 0.0442, 0.1327, 0.8973], ["Si", 0.5231, 0.7316, 0.6581], ["N", 0.2756, 0.2991, 0.4795], ["N", 0.1245, 0.5199, 0.4796], ["Si", 0.8982, 0.8896, 0.9406], ["N", 0.5027, 0.2307, 0.5308], ["Si", 0.3686, 0.4474, 0.5877], ["O", 0.1599, 0.0377, 0.9641], ["Si", 0.1833, 0.8336, 0.5413], ["Si", 0.7666, 0.7869, 0.678], ["Si", 0.5962, 0.2361, 0.7122], ["O", 0.9144, 0.8866, 0.9931], ["N", 0.3823, 0.3697, 0.8769], ["N", 0.6264, 0.7493, 0.7034], ["N", 0.449, 0.8771, 0.6429], ["N", 0.7848, 0.3025, 0.7991], ["Si", 0.0552, 0.4273, 0.8005], ["O", 0.4636, 0.5953, 0.6654], ["Si", 0.2487, 0.2183, 0.6121], ["Si", 0.3288, 0.4451, 0.8294], ["N", 0.3878, 0.2949, 0.6043], ["Si", 0.6173, 0.5592, 0.4973], ["N", 0.6062, 0.7026, 0.6114], ["N", 0.6543, 0.594, 0.4477], ["O", 0.8926, 0.0922, 0.7568], ["Si", 0.5632, 0.8354, 0.848], ["N", 0.5719, 0.8886, 0.5585], ["O", 0.486, 0.8923, 0.8883], ["N", 0.039, 0.3547, 0.5366], ["Si", 0.7796, 0.4604, 0.8047], ["N", 0.241, 0.199, 0.8408], ["N", 0.531, 0.7514, 0.7998], ["N", 0.2034, 0.7884, 0.6401], ["N", 0.8345, 0.0885, 0.8491], ["Si", 0.736, 0.4049, 0.9028], ["N", 0.1986, 0.2022, 0.7433], ["N", 0.7764, 0.2524, 0.525], ["O", 0.0403, 0.8754, 0.7567], ["Si", 0.5843, 0.6075, 0.5701], ["Si", 0.18, 0.3993, 0.5094], ["O", 0.4139, 0.931, 0.9664], ["N", 0.5222, 0.6686, 0.5222], ["Si", 0.9277, 0.2796, 0.5041], ["Si", 0.7785, 0.1955, 0.7581], ["N", 0.6595, 0.1555, 0.5965], ["Si", 0.1082, 0.8958, 0.6475], ["Si", 0.3846, 0.6804, 0.7858], ["O", 0.2513, 0.7715, 0.9713], ["N", 0.4264, 0.0656, 0.5995], ["Si", 0.1511, 0.168, 0.7945], ["Si", 0.5658, 0.8216, 0.5082], ["N", 0.3129, 0.4375, 0.5374], ["Si", 0.2827, 0.4113, 0.918], ["N", 0.9368, 0.5347, 0.5858]]}, "structure_after_r2scan": {"lattice_angstrom": [[10.9, 0.0, 0.0], [0.0, 10.9, 0.0], [0.0, 0.0, 31.497]], "sites_fractional": [["Ga", 0.0376, 0.0629, 0.4398], ["Ga", 0.2316, 0.2298, 0.4253], ["Ga", 0.9937, 0.4784, 0.4359], ["Ga", 0.2823, 0.7853, 0.4473], ["Ga", 0.5328, 0.0145, 0.4356], ["Ga", 0.75, 0.2357, 0.4217], ["Ga", 0.5254, 0.4901, 0.4224], ["Ga", 0.7175, 0.737, 0.4346], ["P", 0.1172, 0.3705, 0.3863], ["P", 0.3826, 0.1194, 0.3908], ["P", 0.1406, 0.8924, 0.3986], ["P", 0.3702, 0.6252, 0.3963], ["P", 0.6378, 0.3685, 0.3793], ["P", 0.8868, 0.114, 0.3874], ["P", 0.6258, 0.8767, 0.3876], ["P", 0.8838, 0.6323, 0.3961], ["Ga", 0.9974, 0.2477, 0.3436], ["Ga", 0.2522, 0.0011, 0.3471], ["Ga", 0.009, 0.7563, 0.3515], ["Ga", 0.2498, 0.5032, 0.348], ["Ga", 0.4976, 0.2459, 0.3445], ["Ga", 0.7512, 0.9964, 0.345], ["Ga", 0.494, 0.7471, 0.348], ["Ga", 0.7634, 0.5127, 0.3463], ["P", 0.125, 0.125, 0.3028], ["P", 0.375, 0.375, 0.3028], ["P", 0.125, 0.625, 0.3028], ["P", 0.375, 0.875, 0.3028], ["P", 0.625, 0.125, 0.3028], ["P", 0.875, 0.375, 0.3028], ["P", 0.625, 0.625, 0.3028], ["P", 0.875, 0.875, 0.3028], ["Ga", 0.0, 0.0, 0.2595], ["Ga", 0.25, 0.25, 0.2595], ["Ga", 0.0, 0.5, 0.2595], ["Ga", 0.25, 0.75, 0.2595], ["Ga", 0.5, 0.0, 0.2595], ["Ga", 0.75, 0.25, 0.2595], ["Ga", 0.5, 0.5, 0.2595], ["Ga", 0.75, 0.75, 0.2595], ["P", 0.125, 0.375, 0.2163], ["P", 0.375, 0.125, 0.2163], ["P", 0.125, 0.875, 0.2163], ["P", 0.375, 0.625, 0.2163], ["P", 0.625, 0.375, 0.2163], ["P", 0.875, 0.125, 0.2163], ["P", 0.625, 0.875, 0.2163], ["P", 0.875, 0.625, 0.2163], ["Ga", 0.0, 0.25, 0.173], ["Ga", 0.25, 0.0, 0.173], ["Ga", 0.0, 0.75, 0.173], ["Ga", 0.25, 0.5, 0.173], ["Ga", 0.5, 0.25, 0.173], ["Ga", 0.75, 0.0, 0.173], ["Ga", 0.5, 0.75, 0.173], ["Ga", 0.75, 0.5, 0.173], ["P", 0.125, 0.125, 0.1298], ["P", 0.375, 0.375, 0.1298], ["P", 0.125, 0.625, 0.1298], ["P", 0.375, 0.875, 0.1298], ["P", 0.625, 0.125, 0.1298], ["P", 0.875, 0.375, 0.1298], ["P", 0.625, 0.625, 0.1298], ["P", 0.875, 0.875, 0.1298], ["Ga", 0.0026, 0.999, 0.0886], ["Ga", 0.2532, 0.2436, 0.0863], ["Ga", 0.9929, 0.5057, 0.0887], ["Ga", 0.2569, 0.742, 0.0886], ["Ga", 0.498, 0.0073, 0.0832], ["Ga", 0.7381, 0.2596, 0.0852], ["Ga", 0.5097, 0.4958, 0.0836], ["Ga", 0.7384, 0.7574, 0.0862], ["P", 0.1304, 0.3853, 0.047], ["P", 0.3527, 0.1085, 0.0379], ["P", 0.121, 0.8593, 0.0504], ["P", 0.3878, 0.6372, 0.0399], ["P", 0.6042, 0.3566, 0.0355], ["P", 0.881, 0.1329, 0.047], ["P", 0.6289, 0.8932, 0.0369], ["P", 0.8457, 0.6102, 0.0471], ["Ga", 0.9823, 0.2826, 0.0102], ["Ga", 0.2407, 0.9377, 0.9964], ["Ga", 0.9785, 0.7405, 0.0157], ["Ga", 0.288, 0.4733, 0.0085], ["Ga", 0.4013, 0.2152, 0.9754], ["Ga", 0.7828, 0.0127, 0.998], ["Ga", 0.4902, 0.7869, 0.9919], ["Ga", 0.7557, 0.4639, 0.9983], ["N", 0.8045, 0.7664, 0.5657], ["N", 0.879, 0.3739, 0.6364], ["N", 0.2617, 0.5346, 0.6145], ["N", 0.1636, 0.7693, 0.4898], ["Si", 0.8966, 0.9848, 0.6631], ["Si", 0.1325, 0.8513, 0.7874], ["Si", 0.8679, 0.1255, 0.8976], ["N", 0.1519, 0.4939, 0.8291], ["Si", 0.1142, 0.0013, 0.9135], ["Si", 0.3928, 0.337, 0.5055], ["O", 0.8835, 0.3421, 0.4564], ["Si", 0.1237, 0.1353, 0.6933], ["N", 0.8023, 0.7469, 0.9335], ["O", 0.5594, 0.6871, 0.9533], ["O", 0.0832, 0.423, 0.7506], ["Si", 0.0443, 0.0934, 0.5454], ["N", 0.6221, 0.9542, 0.8281], ["N", 0.6049, 0.1372, 0.7605], ["Si", 0.2691, 0.0419, 0.8377], ["N", 0.6931, 0.9011, 0.6343], ["N", 0.4397, 0.1411, 0.922], ["N", 0.0419, 0.9331, 0.5459], ["Si", 0.8883, 0.9314, 0.7481], ["Si", 0.8948, 0.6183, 0.9319], ["Si", 0.8998, 0.542, 0.6388], ["Si", 0.7333, 0.2191, 0.8432], ["O", 0.2986, 0.8718, 0.5566], ["Si", 0.7767, 0.1418, 0.5649], ["O", 0.066, 0.785, 0.8289], ["N", 0.8294, 0.8934, 0.7008], ["Si", 0.079, 0.6434, 0.508], ["N", 0.8183, 0.6546, 0.6598], ["N", 0.8165, 0.0254, 0.937], ["O", 0.3072, 0.3732, 0.7806], ["N", 0.0151, 0.6377, 0.9675], ["Si", 0.4019, 0.0386, 0.6521], ["O", 0.8066, 0.8759, 0.7854], ["O", 0.4966, 0.476, 0.5821], ["O", 0.9305, 0.1655, 0.5748], ["N", 0.4026, 0.5652, 0.8259], ["Si", 0.6643, 0.0607, 0.6406], ["N", 0.6271, 0.1539, 0.455], ["Si", 0.5746, 0.6644, 0.7475], ["N", 0.0276, 0.2693, 0.8159], ["Si", 0.4847, 0.1875, 0.5815], ["O", 0.7992, 0.9944, 0.5567], ["N", 0.9982, 0.1339, 0.4936], ["N", 0.5388, 0.1046, 0.6734], ["O", 0.9256, 0.6427, 0.506], ["N", 0.8014, 0.2721, 0.8906], ["O", 0.8423, 0.8401, 0.8608], ["N", 0.2163, 0.5675, 0.9143], ["Si", 0.5448, 0.0846, 0.8085], ["N", 0.433, 0.5972, 0.7414], ["O", 0.697, 0.461, 0.8529], ["Si", 0.666, 0.8225, 0.5879], ["O", 0.404, 0.0362, 0.8149], ["O", 0.1704, 0.136, 0.569], ["Si", 0.2137, 0.3537, 0.74], ["Si", 0.3961, 0.9861, 0.915], ["N", 0.742, 0.262, 0.7089], ["N", 0.2532, 0.1219, 0.6581], ["N", 0.1143, 0.3678, 0.8998], ["N", 0.1245, 0.3285, 0.6186], ["N", 0.2634, 0.4261, 0.6951], ["O", 0.4351, 0.8709, 0.4703], ["Si", 0.1737, 0.4523, 0.6504], ["Si", 0.6674, 0.674, 0.9195], ["N", 0.2538, 0.7684, 0.7775], ["N", 0.2552, 0.9812, 0.8886], ["Si", 0.4181, 0.908, 0.5856], ["O", 0.9049, 0.4947, 0.8028], ["N", 0.1149, 0.6867, 0.5609], ["N", 0.023, 0.8659, 0.9118], ["N", 0.3238, 0.3674, 0.9645], ["Si", 0.1521, 0.6508, 0.6134], ["Si", 0.0996, 0.5182, 0.8791], ["N", 0.0583, 0.5598, 0.648], ["N", 0.754, 0.527, 0.9327], ["N", 0.6994, 0.5481, 0.5395], ["Si", 0.4841, 0.2613, 0.887], ["O", 0.8788, 0.365, 0.9783], ["Si", 0.9032, 0.8892, 0.5703], ["Si", 0.9774, 0.7765, 0.8675], ["Si", 0.8601, 0.2538, 0.6711], ["Si", 0.776, 0.9412, 0.83], ["O", 0.6684, 0.8276, 0.4821], ["N", 0.6595, 0.5648, 0.7838], ["N", 0.9514, 0.9004, 0.6216], ["Si", 0.5589, 0.6046, 0.8263], ["N", 0.1555, 0.003, 0.8024], ["O", 0.0016, 0.2264, 0.6887], ["N", 0.573, 0.2015, 0.8464], ["Si", 0.985, 0.3753, 0.5907], ["N", 0.5312, 0.4019, 0.4822], ["N", 0.6127, 0.6956, 0.8682], ["N", 0.9749, 0.6192, 0.8843], ["Si", 0.4169, 0.486, 0.7014], ["Si", 0.0959, 0.2421, 0.8659], ["Si", 0.8394, 0.6178, 0.5488], ["N", 0.5004, 0.3585, 0.7068], ["N", 0.0513, 0.9997, 0.682], ["Si", 0.615, 0.2491, 0.4974], ["Si", 0.1529, 0.6723, 0.9463], ["N", 0.8138, 0.111, 0.6508], ["O", 0.5795, 0.3511, 0.9154], ["N", 0.0271, 0.1244, 0.8951], ["Si", 0.5026, 0.7253, 0.6557], ["N", 0.2617, 0.2947, 0.4777], ["N", 0.1136, 0.5158, 0.4784], ["Si", 0.8831, 0.8825, 0.939], ["N", 0.4877, 0.2244, 0.5286], ["Si", 0.3525, 0.4398, 0.5864], ["O", 0.1459, 0.0333, 0.9625], ["Si", 0.1639, 0.8278, 0.5411], ["Si", 0.7463, 0.782, 0.6751], ["Si", 0.5767, 0.2287, 0.7099], ["O", 0.9028, 0.8808, 0.9914], ["N", 0.3632, 0.3659, 0.8751], ["N", 0.6078, 0.74, 0.7004], ["N", 0.4293, 0.8702, 0.6409], ["N", 0.7661, 0.2966, 0.7971], ["Si", 0.0357, 0.4204, 0.7988], ["O", 0.4429, 0.5888, 0.663], ["Si", 0.2321, 0.2103, 0.6106], ["Si", 0.3096, 0.4404, 0.8273], ["N", 0.3704, 0.2875, 0.6022], ["Si", 0.6053, 0.5493, 0.4955], ["N", 0.586, 0.697, 0.6086], ["N", 0.65, 0.586, 0.4468], ["O", 0.87, 0.0838, 0.7553], ["Si", 0.5468, 0.8295, 0.8453], ["N", 0.5478, 0.8811, 0.5547], ["O", 0.471, 0.8867, 0.8861], ["N", 0.0253, 0.3471, 0.5344], ["Si", 0.76, 0.4542, 0.8031], ["N", 0.2241, 0.1899, 0.8392], ["N", 0.5132, 0.7444, 0.7973], ["N", 0.1868, 0.7828, 0.6381], ["N", 0.8152, 0.0834, 0.8474], ["Si", 0.7152, 0.3983, 0.9011], ["N", 0.1795, 0.1955, 0.7416], ["N", 0.7634, 0.2441, 0.5224], ["O", 0.0221, 0.8699, 0.7532], ["Si", 0.5684, 0.5975, 0.5684], ["Si", 0.1658, 0.3947, 0.5083], ["O", 0.4007, 0.9256, 0.9643], ["N", 0.5051, 0.6553, 0.5197], ["Si", 0.9152, 0.2719, 0.5022], ["Si", 0.7583, 0.1894, 0.7562], ["N", 0.6412, 0.1498, 0.5941], ["Si", 0.0883, 0.8865, 0.6466], ["Si", 0.366, 0.6742, 0.7838], ["O", 0.2327, 0.7679, 0.9703], ["N", 0.409, 0.0594, 0.5975], ["Si", 0.1331, 0.1606, 0.7928], ["Si", 0.5372, 0.8074, 0.506], ["N", 0.2992, 0.4314, 0.5357], ["Si", 0.266, 0.4082, 0.9163], ["N", 0.919, 0.5265, 0.5832]]}, "definitions": "The barrier for holes is the channel's valence edge less the insulator's, and that for electrons is the insulator's conduction edge less the channel's. By our own rule, the glass's valence edge passes over one filled level for every 20 anions, which in oxides usually puts it 0.2 to 0.7 eV under the highest, and with nitrogen can put it further. Its conduction edge passes over up to as many empty levels that are spread over fewer than ten atoms.", "run_times": ["r²SCAN and HSE06 on the channel's crystal in our DFT code (8 atoms): 15 s on 16 vCPUs (AMD EPYC).", "melt, quench and vibrations of the glass with PET-MAD, 6 runs (129 atoms): 2,822 to 3,154 s each on 4 vCPUs (AMD EPYC).", "r²SCAN relaxation of the glass in our DFT code, 5 runs (129 atoms): 83 to 142 s each on 16 vCPUs (AMD EPYC, Intel Xeon).", "levels of the glass in our DFT code, once with HSE06 and twice with dielectric-dependent PBE0, 5 runs (129 atoms): 141 to 441 s each on 16 vCPUs (AMD EPYC, Intel Xeon).", "r²SCAN relaxation of the glass in our DFT code, with no result: 363 s on 16 vCPUs (Intel Xeon).", "melt and quench of the insulator on the channel with PET-MAD, 10 runs (248 atoms): 1,281 to 1,720 s each on 16 vCPUs (AMD EPYC).", "r²SCAN relaxation of the stack in our DFT code, 10 runs (248 atoms): 133 to 294 s each on 16 vCPUs (AMD EPYC, Intel Xeon)."]}